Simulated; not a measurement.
{"formula": "CdZnTe2", "space_group": "P-4m2", "property": "barrier to an ion's migration", "of": {"ion": "Zn", "charge": 2, "mechanism": "vacancy", "path": "the easiest"}, "method": {"name": "r²SCAN+rVV10 in a supercell, on paths from nudged elastic bands in the learned potential PET-MAD", "program": "The DFT code, with UPET 0.3.1 and ASE 3.30 for the paths", "known_error": "For doubly charged ions in crystals without moments we have compared only four barriers with measurements, which plain r²SCAN missed by 0.1 to 0.3 eV, three of them too low."}, "notes": ["The barrier is the least energy, above the lowest form of one isolated vacancy, at which the hops that were found join into an endless path. The energy to make the vacancy, its binding to other defects, and zero-point motion are left out.", "The supercell has 64 atoms and repeats every 12.7 Å, with the crystal's lattice held. The vacancy is made by removing Zn²⁺, against a uniform background charge, so no polaron goes with it.", "The potential's own values, the neighbours at the saddle and the size corrections come from structures that the learned potential PET-MAD relaxed and DFT didn't. The potential was trained on r²SCAN, and has no notion of charge.", "Each energy has its own size correction, for the strain between the defect and its periodic copies, which the potential finds in a cell of 256 atoms. By a sum over point charges, the charge's interaction with its copies makes the barrier too high by about 1.3 eV divided by the static permittivity, which wasn't calculated.", "The limiting hop is that of DFT's path, and needn't be the one that sets the potential's own barrier.", "The search follows a limited number of forms and hops, and can miss a lower path.", "Fixed settings of the search for hops, unless a run says otherwise: BFGS relaxes the defect's forms to 0.015 eV/Å or for 150 steps, whichever comes first. A band starts with 5 to 9 images between its ends, and has springs of 1 eV/Å² and the improved tangent. FIRE moves it to 0.3 eV/Å or for 25 steps, and then, with its top image climbing and looser limits for the others, to 0.04 eV/Å or for 80 steps. A band that passes a resting place is split there. A top image that hasn't settled is then moved on its own, by BFGS. A hop is given up if its ends relax to other places, if over 0.12 eV/Å is left on its top image, or if an atom jumps over 2.2 Å between images. In a larger cell BFGS relaxes each form and saddle to 0.01 eV/Å or for 110 steps, with a saddle kept from moving along its band. Any band still running 120 minutes into the search is stopped, and so is any relaxation at 180 minutes.", "Fixed settings of DFT's correction of a hop: it takes up to 10 quasi-Newton steps, which start from the potential's force constants and move no atom over 0.2 Å. They end once the next is predicted to change the energy by under 0.02 eV, or 0.06 after the last that is allowed, and that change is added. A saddle whose first forces reach 0.15 eV/Å (rms) is also tested by a step off it, if any step is left.", "The values leave out spin–orbit coupling.", "The remaining notes are on the crystal's structure and ground state.", "The gap in r²SCAN+rVV10 is typically 20 to 30% too narrow, by our tests.", "With spin–orbit coupling a gap in r²SCAN+rVV10 is usually too narrow, so it needn't be nearer the real one than the gap without."], "caution": "Some of these results are doubtful; see the notes after them.", "structure": {"cell": {"a": 4.436, "c": 6.346}, "sites": [["Cd", "1a", 0, 0, 0], ["Zn", "1c", 0.5, 0.5, 0.5], ["Te", "2g", 0, 0.5, 0.2705]], "relaxed_in": "r²SCAN+rVV10", "starting_structure": "an ordered model of a disordered alloy, made by putting other elements into a structure from the Materials Project or the Crystallography Open Database and relaxing it with the learned potential PET-OMat"}, "values": {"barrier_by_its_own_sites_alone_eV": 1.3, "path_crosses_the_crystal": "in the ab plane", "hops_calculated_in_DFT": [{"between": "two Zn sites", "length_Å": 6.27, "direction": "along ⟨110⟩", "saddle_above_the_lowest_form_eV": 1.3}, {"between": "two Zn sites", "length_Å": 4.44, "direction": "along a", "saddle_above_the_lowest_form_eV": 1.31}], "neighbours_of_the_moving_ion": {"at_the_limiting_saddle": "4 Te at 2.65 Å and 2 Cd at 3.24 Å", "nearest_other_atom_there": "Zn at 3.28 Å", "nearest_Te_there_had_they_not_moved": "2.64 to 2.67 Å", "nearest_Te_when_it_is_on_its_lattice_site": "4 at 2.65 Å"}, "size_correction_in_the_barrier_eV": -0.08, "by_the_learned_potential_alone": {"barrier_by_its_own_sites_alone_eV": 1.36, "energies_along_the_limiting_hop_without_size_correction_eV": [0.0, 0.22, 0.83, 1.38, 1.55, 1.58, 1.56, 1.43, 0.89, 0.25, 0.0], "limiting_hop_bows_by_Å": 0.0}}, "ground_state": {"method": "r²SCAN+rVV10", "program": "dft", "energy_above_hull_meV_per_atom": 12, "magnetic_order": "none"}, "notes_on_the_results": {"notes": ["Only hops between Zn's own sites were tried, and the limiting one is 6.27 Å long, while Cd has like sites 4.46 Å from them. A path by way of those is probably lower, so this needn't be Zn's real barrier. In three zinc-blende alloys, an ion's barrier by such long hops was 1.7 to 2.3 times that by short ones, at a composition where it had most of the sites.", "For the vacancy and the saddle, DFT's energy is that of a structure which the potential relaxed and DFT didn't, since DFT's forces on it were already small.", "On the potential's vacancy and saddle, r²SCAN+rVV10 found forces of 0.05 eV/Å (rms), so small that the energy to be gained by relaxing was only estimated.", "Joining hops into one network in all three directions takes 1.64 eV, by a calculation that rests partly on structures which only the potential relaxed. The 1.64 eV is by Zn's own sites alone, and a path by way of Cd's is probably lower.", "In the supercell the potential has 1.40 eV for the saddle that limits its own easiest path, and on the same structures, with no atom moved, a second potential, PET-OMat, has 1.27 eV.", "The remaining notes are on the crystal's structure and ground state.", "Another structure of this formula, one from the Materials Project in space group I-42d, lies 8 meV per atom below the crystal."]}, "run_times": {"this_property": ["The learned potential PET-MAD, relaxations and nudged elastic bands for a vacancy's hops (63 atoms, at least 5 paths, minima and saddles relaxed again with 255 atoms): 16 min on 16 vCPUs (AMD EPYC).", "The learned potential PET-MAD, finite-difference Hessian to precondition DFT's steps, 3 runs (63 atoms): 49 to 57 s each on 4 vCPUs (AMD EPYC), summing to 2.7 min.", "r²SCAN+rVV10 single point, 4 runs (63 atoms, 1 k-point, charged cell): 17 to 20 s each on 16 vCPUs (AMD EPYC), summing to 75 s.", "Together these used 4.7 vCPU-hours."]}}